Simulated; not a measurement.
{"molecule": "InF2I", "what": "The cross section and rate for the ionisation of difluoroiodoindium by electrons, with its polarisability, in the gas", "formula": "F2IIn", "about": "Each species is calculated as one molecule in vacuum, in its lowest form found. Molecules are chosen to fill series, and some have never been made.", "series": ["The ions of MF2I, in the gas", "The ions of InIX2, in the gas", "The ions of InF2X, in the gas", "The ions of InFₙI, in the gas", "The ions of InF₃₋ₙIₙ, in the gas"], "method": {"structure": "The lowest form found of the neutral, a singlet, from starts that the learned potential OrbMol-v2 proposed. It was relaxed in ωB97X-D3(BJ), in PySCF.", "cross_section": "The binary-encounter-Bethe (BEB) model of Kim and Rudd (Phys. Rev. A 50, 3954), a formula with no fitted constant, on the binding and kinetic energies of Hartree–Fock orbitals from PySCF 2.15.1. Those are in def2-TZVP. The level with the largest share (92%) of the orbital that ωB97X-D3(BJ)'s ion lacks is moved to ωB97M-V's vertical ionisation energy, as is any that lies above that, and the others keep Hartree–Fock's energies, which are often too deep. The rates depend strongly on those levels, so they're rougher than the peak. It's the total over all the ions that a collision gives, but leaves out excitation followed by autoionisation. Orbitals of like energies are listed together. Atoms beyond Ne have that basis uncontracted, and SBKJC core potentials, after Huo and Kim (Chem. Phys. Lett. 319, 576). Ionisation from those cores is left out.", "on_G₀W₀'s_levels": "The same sum, on ωB97X-D3(BJ)'s orbitals in that basis, with their binding energies from PySCF's G₀W₀ (density-fitted, by analytic continuation), and with no level moved. Each estimates a band of the photoelectron spectrum, without spin–orbit coupling, though beyond about 20 eV a real band often breaks up into satellites. Levels that DFT puts deeper than 40 eV only keep DFT's energies, and are marked so. A level's make-up is Löwdin's, in the free atoms' orbitals.", "dipole_and_polarisability": "ωB97M-V without its VV10 term, in PySCF, with all electrons in x2c-TZVPPall and diffuse functions. The polarisability is the electronic part alone, from the dipole in small static fields."}, "checks_against_measurements": ["On 13 measured peak cross sections of main-group molecules (etchants, CO2 and halides of Si, Ga, Ge and Sn), BEB on Hartree–Fock's levels is off by a mean of 1.54 Å² (20.6%), and it misses the limits that were set beforehand (20% in values, 50% in their differences, and 85% of those with the right sign). Its mean signed error is -9.8%, and its largest is 3.71 Å². Its differences between related molecules are 38% off, and 10 of the 11 that are clearly not zero have the right sign. On those 13, BEB on G₀W₀'s levels is off by 22.7%, and misses the limits too. On 7 more (alcohols, oxides of nitrogen and C2H2), which are too few to judge, the two are off by 12.5% and 20.6%, or 16.1% and 19.5% with a rough value for SiMe4.", "The rates, and the cross sections away from the peak, aren't checked.", "On 240 measured photoelectron bands up to 20 eV, of 50 small closed-shell molecules with no metal (matched in order), G₀W₀ is off by a mean of 0.24 eV (1.6%) and at most 1.0 eV, which passes the limit of 3% that was set beforehand. On 58 measured first bands of closed shells, many with heavy atoms, G₀W₀ is off by a mean of 0.15 eV (1.3%) and at most 0.5 eV, which passes the limit of 3% that was set beforehand. Radicals' aren't checked.", "On 16 measured polarisabilities (of hydrides, halides, three metallocenes and OsO4), ωB97M-V is off by a mean of 0.31 Å³ (3.6%), which passes the limit of 6% that was set beforehand, as do its trends. It had no case like this one, so this counts as unchecked."], "vertical_ionisation_energy_eV": {"ωB97M-V": 10.61, "PBE0-D3(BJ)": 10.63, "r²SCAN-D4": 10.58, "B2GP-PLYP-D3(BJ)": 10.64, "CCSD(T)": 10.67}, "Hartree–Fock_orbitals_[binding_eV,kinetic_eV,electrons]": [[11.2, 14.6, 2, "moved to the ionisation energy"], [11.3, 13.6, 2], [12.9, 25.4, 2], [16.0, 85.1, 4], [16.5, 79.9, 6], [17.8, 70.2, 2], [25.0, 15.4, 2], [30.1, 121.6, 10], [41.2, 104.0, 4], [99.5, 89.6, 6], [146.7, 59.6, 2], [714.1, 1013.4, 4]], "BEB_cross_section_Å²": {"12 eV": 0.336, "15 eV": 1.42, "20 eV": 3.39, "30 eV": 6.19, "50 eV": 8.76, "70 eV": 9.49, "100 eV": 9.48, "200 eV": 8.0, "500 eV": 5.03, "1000 eV": 3.16}, "its_peak": {"eV": 83, "Å²": 9.58}, "BEB_rate_coefficient_for_Maxwellian_electrons_m³_per_s": {"kT = 2 eV": {"value": 2.1e-16, "with_the_methods'_highest_and_lowest_ionisation_energies": [2e-16, 2.1e-16]}, "kT = 3 eV": {"value": 1.8e-15, "with_the_methods'_highest_and_lowest_ionisation_energies": [1.8e-15, 1.8e-15]}, "kT = 5 eV": {"value": 1.2e-14, "with_the_methods'_highest_and_lowest_ionisation_energies": [1.2e-14, 1.2e-14]}, "kT = 10 eV": {"value": 6.3e-14, "with_the_methods'_highest_and_lowest_ionisation_energies": [6.3e-14, 6.4e-14]}}, "on_G₀W₀'s_levels": {"G₀W₀_levels_[binding_eV,kinetic_eV,electrons,make-up]": [[10.9, 15.5, 4, "94% I 5p"], [12.4, 43.5, 2, "56% I 5p, 33% F 2p"], [13.9, 86.6, 4, "98% F 2p"], [14.3, 70.7, 2, "81% F 2p"], [14.4, 79.8, 4, "92% F 2p"], [16.0, 62.1, 2, "64% F 2p, 22% In 5s"], [22.0, 21.3, 2, "79% I 5s"], [26.5, 119.1, 10, "96% In 4d"], [35.2, 104.6, 4, "89% F 2s"], [87.0, 89.8, 6, "100% In 4p", "DFT's"], [130.1, 60.4, 2, "100% In 4s", "DFT's"], [672.6, 1012.9, 4, "100% F 1s", "DFT's"]], "BEB_cross_section_Å²": {"12 eV": 0.322, "15 eV": 1.52, "20 eV": 3.84, "30 eV": 6.99, "50 eV": 9.87, "70 eV": 10.7, "100 eV": 10.7, "200 eV": 9.03, "500 eV": 5.67, "1000 eV": 3.55}, "its_peak": {"eV": 83, "Å²": 10.8}, "BEB_rate_coefficient_for_Maxwellian_electrons_m³_per_s": {"kT = 2 eV": 2.2e-16, "kT = 3 eV": 2e-15, "kT = 5 eV": 1.3e-14, "kT = 10 eV": 7.1e-14}, "agreement": "Its first level, at 10.88 eV, is within 1% of ωB97M-V's vertical ionisation energy without its spin–orbit shift. Its peak is 13% above that on Hartree–Fock's levels, and its rate at kT = 3 eV is 9% above theirs."}, "in_ωB97M-V": {"dipole_moment_D": 2.7, "mean_polarisability_Å³": 9.81}, "atoms_in_ωB97X-D3(BJ)_Å": "In 0.000 0.000 0.000; F -0.273 -0.067 -1.910; F 1.332 1.313 0.476; I -1.247 -1.468 1.690", "run_times": ["ωB97X-D3(BJ) relaxations of a neutral species, with its vibrations, and its single points in four functionals and with spin–orbit coupling, and its ions at that structure, its Hartree–Fock orbitals and its dipole in small fields, in PySCF (4 atoms): 655 s on 4 vCPUs (Intel Xeon).", "ωB97X-D3(BJ) single points of a neutral and its cation, with the neutral's Hartree–Fock orbitals and G0W0 levels, in PySCF (4 atoms): 28 s on 4 vCPUs (AMD EPYC)."]}